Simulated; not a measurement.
{"formula": "LaGaSnGe", "space_group": "Pmmm", "property": "plasma frequency and Fermi velocity", "method": {"name": "r²SCAN", "program": "The DFT code and BoltzTraP2 26.3.1", "known_error": "In our tests on 28 metals, its plasma frequencies missed the measured ones by 13% in the median and were mostly too high, most of all in the magnets Fe and FeSn, at 1.7 and 2.6 times the measured."}, "notes": ["BoltzTraP2 interpolated the bands from 6300 irreducible k-points. The sums over the Fermi surface are at 300 K, without spin–orbit coupling. The plasma frequency is Drude's, unscreened. All electrons are taken to have one mean free path λ, which isn't calculated. Correlations that make electrons heavier are left out.", "The remaining notes are on the crystal's structure and ground state.", "r²SCAN puts grey tin, the reference for Sn, about 0.1 eV per atom too far below white tin, the metal (against the real difference in Mehl et al., arXiv:2010.07168). So a metal's formation energy can be about 0.1 eV too high for each Sn atom, as our fit to measured intermetallics also finds, with a wide scatter. That changes its energy above the hull only where elemental Sn is a competing phase."], "structure": {"cell": {"a": 4.382, "b": 4.638, "c": 4.684}, "sites": [["La", "1a", 0, 0, 0], ["Ga", "1d", 0.5, 0, 0.5], ["Sn", "1g", 0, 0.5, 0.5], ["Ge", "1f", 0.5, 0.5, 0]], "relaxed_in": "r²SCAN", "starting_structure": "a calculated one from the Alexandria database"}, "values": {"plasma_frequency_eV": 6.24, "rms_fermi_velocity_1e5_m_per_s": 9.29, "resistivity_times_mean_free_path_1e-16_ohm_m2": 12.4, "lowest_plasma_frequency_eV": 5.53, "highest_plasma_frequency_eV": 6.78, "resistivity_times_mean_free_path_along_best_axis_1e-16_ohm_m2": 11.0, "resistivity_times_mean_free_path_along_worst_axis_1e-16_ohm_m2": 15.2}, "ground_state": {"method": "r²SCAN", "program": "dft", "energy_above_hull_meV_per_atom": 148, "magnetic_order": "none"}, "notes_on_the_results": {"notes": ["The plasma frequency is 6.78 eV along a, 6.34 along c and 5.53 along b, with a root mean square of 6.24. On their own k-mesh, these sums have 0.41 states per eV and atom at the Fermi level.", "The resistivity times λ is 11.0 × 10⁻¹⁶ Ω m² along a, 11.9 along c and 15.2 along b, with a harmonic mean of 12.4."]}, "run_times": {"this_property": ["r²SCAN single point with band energies, 6 runs (4 atoms, 432 k-points): from 9 s (bands at 144 k-points) to 16 s (bands at 320 k-points) on 4 vCPUs (AMD EPYC), summing to 81 s.", "r²SCAN single point with band energies, 4 runs (4 atoms, 432 k-points): from 8 s (bands at 904 k-points) to 24 s (bands at 2,310 k-points) on 16 vCPUs (AMD EPYC), summing to 64 s.", "BoltzTraP2, band interpolation and Boltzmann transport, 4 runs (4 atoms, 4 bands): from 11 s (144 irreducible k-points) to 47 s (2,310 irreducible k-points) on 4 vCPUs (AMD EPYC), summing to 83 s.", "BoltzTraP2, band interpolation and Boltzmann transport (4 atoms, 4 bands, 6,300 irreducible k-points): 2.8 min on 32 vCPUs (AMD EPYC).", "Together these used 2.0 vCPU-hours."]}}